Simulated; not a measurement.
{"step": "Mo((CH3)3CN)2Cl2* + Zn* → Mo((CH3)3CN)2Cl* + ZnCl*", "covered_by": "Zn*, 25 in the cell, or 14.3 a nm²", "face": "Mo(110)", "about": "Part of a network of reactions for the thermal atomic layer deposition of Mo on itself. The slab was cut from the crystal at rev-vdW-DF2's lattice (a = 3.149 Å), and is 6.7 Å thick, with its lowest 50% of atoms held. In rev-vdW-DF2's tests of this slab with Cl, CO and an adatom, a finer k-mesh than the energies' moved an energy of adsorption by up to 0.03 eV (1.5%), a wider cell (where the site was the same) by 0.02 eV (0.8%), and more held layers by 0.02 eV (0.9%), where the percentages are of those energies' mean size. ", "method": "Plane-wave PAW DFT in our DFT code. rev-vdW-DF2 made the structures and vibrations, from starts that learned potentials proposed, and r²SCAN+rVV10, optB88-vdW and RPBE are single points on those structures. optB88-vdW is close kin to rev-vdW-DF2, so their agreement shows little. RPBE has no dispersion, so it binds large fragments too weakly, to the slab and to each other. A star marks what is adsorbed. Energies are electronic, with no zero-point energy unless they say so. PET-MAD ran with D3 dispersion. The slab is Mo100, with its lowest 50 atoms held, in a cell of 1.75 nm² by 27.5 Å, with a dipole correction. Its k-mesh is 2×2 shifted for structures and 3×3 for energies, which are extrapolated from a Gaussian smearing of 0.2 eV. Each energy had a search for lower electronic states. rev-vdW-DF2's also tested for a magnet, and the other methods have spin only where it found one. In a bond or a structure the slab's atoms are marked (s) and the layer's (l), and z is from the slab's highest atom under the layer alone. Atoms count as bonded within 1.22 times the sum of their covalent radii plus 0.1 Å, and hollows of different stacking aren't told apart. Wavenumbers are with the slab held still, so by the reduced mass the stretch of a bond to one of its atoms is too low, by up to about half where that atom is much the lighter. The layer is held still too, so the stretch of a heavy atom's bond to one of its light atoms can be several times too low. The layer serves as the surface. Its atoms stay near their places in the lowest arrangement found in which all touch the slab, and none of the slab's moves by over about 1.8 Å. Each energy is taken against that layer alone. Whatever the equation names is added to the whole layer. Whether such a layer would form, or last at a process's temperature, isn't tested here. Each reactant and product is at its lowest found, in a cell of its own with the whole layer.", "the_layer_alone_in_rev-vdW-DF2": {"copies_by_their_bonds": {"Zn to 4 Mo": 25}, "contacts_of_bonding_length_between_copies": {"Zn–Zn": 50}}, "search": "The learned potential PET-MAD began 18 scans and 40 guesses with the bonds half made, and refined the lowest. DFT tried 1 of its lowest paths, and a lower one may exist. Moves between sites are taken to be faster than the step.", "known_errors": ["Against 15 barriers of small molecules on Ru, Rh, Ir and NiAl, derived from measurements (three are those of functionals that match molecular beams, one of them RPBE), the mean absolute error was 0.41 eV (46% of the mean size) in rev-vdW-DF2, 0.50 (55%) in r²SCAN+rVV10, 0.35 (39%) in optB88-vdW and 0.16 (18%) in RPBE. On average rev-vdW-DF2 put the 7 from the gas 0.56 eV (77%) too low, the 5 splittings on the surface 0.29 eV (31%) too low and the 3 recombinations 0.28 eV (22%) too high. In rev-vdW-DF2, 29 differences between them of over 0.2 eV (0.87 on average) were 58% off, and 86% had the right sign. So rev-vdW-DF2 missed our pass mark (0.2 eV and 25%, with differences under 50% off and 85% right in sign). RPBE met it. Trends between faces are barely tested. No measured case had a halogen, a precursor or a large ligand, or was on Mo or a silicide.", "In all 26 whole reactions that were checked against tabulated enthalpies (of metal halides, carbonyls and RuO₄), all four methods put the way from the gaseous precursor to the film too far uphill, by a mean 1.6 to 1.9 eV a molecule (47% to 57% of the mean size). Their spread doesn't show this error, and how it's shared among the steps is unknown.", "That check is of clean faces. Among spectators only two values were checked, water's binding among O on Ru and CO's barrier to burning among O on Rh (with 0.44 of a layer, against the measured 0.5), and the mean absolute error was 0.18 eV (20% of the mean size) in rev-vdW-DF2, 0.33 (37%) in r²SCAN+rVV10, 0.18 (21%) in optB88-vdW and 0.27 (30%) in RPBE. These are too few for a pass.", "A lower arrangement may exist. A fragment that is no step's reactant has seldom had such a start.", "Of 161 random states and tops on covered faces, a search twice as long from another seed found one lower by over 0.1 eV for 29 (18%), by 1.12 eV at most, and only a higher one for 25. It found one for 1 of the 2 that had none.", "In 14 random cases with no spin in the narrower cells, VASP's r²SCAN+rVV10 gave the saddles' heights over their two ends within 0.008 eV of this program's on average (1.0% of their mean size), and 0.04 eV at worst."], "outcome": "The top is a saddle that was converged on DFT's forces, with a negative curvature along its mode. DFT relaxations from its two sides gave the structures before and after it. Those could stop at 0.05 eV/Å, so either may be a shelf and no true minimum.", "rise_of_the_top_from_the_clean_face_eV": {"rev-vdW-DF2": 4.18, "r²SCAN+rVV10": 4.01, "optB88-vdW": 4.01, "RPBE": 3.47, "range": "0.71 eV, 18% of their mean size (0.17 eV without RPBE)", "signs": "agree"}, "in_rev-vdW-DF2": {"apart": {}, "along_the_path": {"before": {"eV_against_the_top_on_the_structures_mesh": -0.17, "parting_Mo1–Cl31_Å": 2.63, "forming_Cl31–Zn32_Å": 3.73, "bonded": "Mo to 3 Zn; N to 1 Zn; Cl to 1 Zn (×2); Zn to 4 Zn"}, "top": {"eV_against_the_top_on_the_structures_mesh": 0.0, "parting_Mo1–Cl31_Å": 2.72, "forming_Cl31–Zn32_Å": 2.86, "bonded": "Mo to 3 Zn; N to 1 Zn; Cl to 1 Zn (×2); Zn to 3 Zn"}, "after": {"eV_against_the_top_on_the_structures_mesh": -0.23, "parting_Mo1–Cl31_Å": 3.84, "forming_Cl31–Zn32_Å": 2.43, "bonded": "Mo to 3 Zn; N to 1 Zn; Cl to 1 Zn (×2); Zn to 3 Zn"}}, "at_the_top": {"bonds_to_the_slab_Å": {"Mo1–Zn(l)": [2.58, 2.9, 3.08], "N15–Zn(l)": [2.13], "Cl30–Zn(l)": [2.49], "Cl31–Zn(l)": [2.42], "Zn32–Zn(l)": [2.39, 2.64, 2.95]}, "own_bonds_Å": {"C2–C6": 1.53, "C6–C7": 1.53, "C6–C11": 1.54, "Mo1–N15": 1.84, "C6–N15": 1.47, "C16–C20": 1.54, "C20–C21": 1.54, "C20–C25": 1.54, "Mo1–N29": 1.84, "C20–N29": 1.46, "Mo1–Cl30": 2.45, "Mo1–Cl31": 2.72, "Mo1–Zn32": 2.76, "N29–Zn32": 2.07}, "bader_charge_e": -0.8, "bader_charges_e": {"Mo1": 1.45, "C2": 0.01, "C6": 0.36, "C7": 0.01, "C11": 0.01, "N15": -1.07, "C16": 0.02, "C20": 0.38, "C21": 0.03, "C25": 0.02, "N29": -1.11, "Cl30": -0.6, "Cl31": -0.62, "Zn32": 0.36}, "work_function_eV": {"the_layer_alone": 4.58, "with_it": 4.03}, "wavenumbers_cm-1": "14i 25 37 48 52 57 58 80 85 103 111 121 124 135 147 155 174 192 200 223 224 230 234 262 268 280 287 295 297 307 351 365 368 375 474 479 506 524 564 608 782 787 889 892 899 903 928 931 994 1001 1007 1013 1015 1057 1154 1175 1189 1190 1196 1198 1332 1333 1340 1341 1364 1370 1407 1414 1418 1424 1425 1430 1434 1442 1442 1445 1453 1463 2899 2914 2923 2930 2937 2951 2971 2985 2987 2996 3004 3009 3014 3015 3016 3021 3023 3034", "structure_Å": "Mo1 0.00 0.00 4.44; C2 3.95 0.25 5.39; H3 4.54 0.03 4.48; H4 3.59 1.29 5.33; H5 4.63 0.15 6.25; C6 2.77 -0.73 5.54; C7 3.26 -2.18 5.49; H8 3.96 -2.37 6.32; H9 3.80 -2.39 4.55; H10 2.42 -2.88 5.57; C11 2.10 -0.48 6.90; H12 2.81 -0.67 7.72; H13 1.24 -1.15 7.03; H14 1.76 0.56 6.97; N15 1.77 -0.51 4.49; C16 -2.95 -0.62 7.34; H17 -2.28 -1.46 7.57; H18 -3.71 -0.97 6.63; H19 -3.47 -0.32 8.27; C20 -2.16 0.56 6.77; C21 -1.14 1.06 7.80; H22 -0.47 0.25 8.12; H23 -1.67 1.44 8.69; H24 -0.54 1.88 7.39; C25 -3.12 1.71 6.38; H26 -3.65 2.07 7.27; H27 -2.56 2.54 5.94; H28 -3.86 1.37 5.65; N29 -1.46 0.13 5.56; Cl30 0.58 2.37 4.70; Cl31 -0.46 -2.68 4.60; Zn32 -2.61 -0.85 4.16; Zn(l) -0.99 -0.47 2.11; Zn(l) 0.77 2.02 2.24; Zn(l) 1.93 -0.63 2.37; Zn(l) -0.14 -3.17 2.25; Zn(l) -2.98 -3.02 2.19; Zn(l) -3.92 -0.50 2.19"}}, "notes": ["The equation's Zn* is a further atom on the whole layer, which is often bound more weakly than the layer's own, and its coverage isn't the layer's. Handing the same piece to the layer's own atoms is another step, the plain splitting.", "Either they attract, or a lower state of one was missed, so no energy or rate is taken from theirs."], "run_times": ["a search for a fragment's layers with the learned potential PET-MAD (137 atoms): 2,254 s on 16 vCPUs (AMD EPYC).", "anneals by molecular dynamics, and relaxations with a learned potential, and not DFT (125 atoms): 164 s on one shared H100.", "relaxations with a learned potential, and not DFT (125 atoms): 1 s on one shared H100.", "rev-vdW-DF2 relaxation of a slab in our DFT code (125 atoms): 340 s on 16 vCPUs (Intel Xeon).", "rev-vdW-DF2 single point on a slab in our DFT code, with a search for lower electronic states, 2 runs (125 atoms): 100 to 815 s each on 16 vCPUs (AMD EPYC).", "a search for a fragment's poses with the learned potential PET-MAD (156 atoms): 2,491 s on 16 vCPUs (Intel Xeon).", "a search for a step's saddles with the learned potential PET-MAD (157 atoms): 2,226 s on 16 vCPUs (Intel Xeon).", "rev-vdW-DF2 search for a saddle and its ends in our DFT code, with the learned potential PET-MAD choosing the steps (157 atoms): 1,645 s on 16 vCPUs (AMD EPYC).", "a run of our DFT code that needed more memory, 2 runs (125 to 157 atoms): 454 to 499 s each on 16 vCPUs (Intel Xeon).", "rev-vdW-DF2 single point on a slab in our DFT code, with a search for lower electronic states, 2 runs (125 to 157 atoms): 301 to 368 s each on 32 vCPUs (AMD EPYC).", "r²SCAN+rVV10 single point on a slab in our DFT code, with a search for lower electronic states, 2 runs (125 to 157 atoms): 377 to 433 s each on 16 vCPUs (AMD EPYC).", "optB88-vdW single point on a slab in our DFT code, with a search for lower electronic states, 2 runs (125 to 157 atoms): 149 to 287 s each on 16 vCPUs (AMD EPYC).", "RPBE single point on a slab in our DFT code, with a search for lower electronic states, 2 runs (125 to 157 atoms): 134 to 148 s each on 16 vCPUs (AMD EPYC).", "rev-vdW-DF2 force constants of an adsorbate by finite differences in our DFT code, 6 runs (157 atoms): 1,358 to 5,707 s each on 16 vCPUs (AMD EPYC, Intel Xeon)."]}